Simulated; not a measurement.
{"film": "amorphous In–Ga–Zn oxide (In:Ga:Zn = 2:1:3)", "defect": "an added O₂ molecule", "series": "O₂ molecules in amorphous In–Ga–Zn oxide (In:Ga:Zn = 2:1:3), from site to site", "method": "Plane-wave PAW DFT in our DFT code, at the one k-point (¼, ¼, ¼) and at the film's own fixed lattice. r²SCAN found the structures, with the middle of a smooth cutoff at 330 eV in the searches and then at 540 eV. HSE06, DD-PBE0 and HISS are single points at those structures, at 510 eV. DD-PBE0 has 1/ε∞ = 0.26 of exact exchange, by the film's calculated ε∞, and HISS is a double range-separated hybrid. An even number of electrons was relaxed without spin, and then tested for a lower magnetic state in r²SCAN, but not in the hybrids. \"HSE06, relaxed\" is no single point, but has each structure converged again in HSE06. At each charge DFT relaxed starting structures about the site. Where a first round of those gave a form of the wanted sort, with an even number of electrons, a learned potential proposed more. The lowest form of that sort was taken, which needn't be the lowest in the cell. Where hops were searched, it then settled, step by step, into any lower minimum that it reaches with its charge kept, either over less than 0.2 eV or, if that minimum is no hop away, by a way no higher than its lowest hop. The film wasn't annealed about it. The two added O stay bonded: as a molecule at 0, a superoxide at −1 and a peroxide at −2. Unlike other even forms, the molecule was relaxed with spin, as a triplet, and has to keep at least 1.4 of its spin of 2 on its own atoms. Two separate added O may lie lower, and so may the charge −4, as two oxide ions. The first starts lay within about 3.5 Å of the chosen O, and were followed wherever they relaxed to. No dispersion correction was added, which would lower a molecule's energy in the film. Its turning and rattling are treated as harmonic vibrations, which is crude in a wide void. A formation energy has the Fermi level at the same method's conduction edge, counts O from ½O₂ at rest, and has Kumagai and Oba's correction for a charge's images. A level (q/q′) is the Fermi level at which those charges' lowest forms tie. Unless they say otherwise, levels are counted from the same method's conduction edge in the perfect cell, with its atoms at rest, so a positive one is in the band. The valence edge is that cell's highest filled level, and a level under it means that the holes would rather be in the band. Two charges' forms may lie at different places, and what is calculated from both then includes the energy of that move. The edges are from a 2×2×2 mesh through Γ. Electrons that spread over more than a quarter of the atoms are the band's, and give no value. Atoms' charges and spins, lengths and harmonic wavenumbers are r²SCAN's, the last with all but the defect's own atoms held. A free energy adds the ideal gases, those atoms' modes and an O₂'s spin states, less the chosen O's three modes for each O of the film that those atoms include or replace, and no other change in the film's vibrations or edges. To see whether the glass itself had relaxed, each of r²SCAN's forms was undone and relaxed, which can miss a gain. A form one hop away wasn't, and may include one. It's the end of a hop that was recorded, and others may end lower. In, Ga and Zn count as bonded to O, F or N within 2.65, 2.35 and 2.5 Å, and to Cl within 0.35 more. Two anions are bonded within 2.1 Å, or 2.3 with Cl. A metal's count of O leaves out an added O₂. Its bond to O is broken or made if it passes that length by 0.15 Å on both sides. Coordinates are in Å from the middle of the defect's anions, or from the O that has most of a lone hole, as are a form's distances to the chosen site and to other forms. The film's change leaves out any atom that is added or taken out, with its bonds.", "film's_making": "The film is modelled by 7 cubic, periodic and stoichiometric cells of 162 atoms, with no surface and no hydrogen of their own. A learned potential cooled each from a melt, at 10 K/ps from 1,900 to 700 K, at no pressure. 3 more of this film's cells were dropped for beginning to crystallise. r²SCAN relaxed the cells to zero pressure, though a cube keeps a shear stress of about 1 GPa, and aged them: it put a vacancy (neutral, and +2) or a proton at each O, or a hydride beside each metal atom, relaxed, undid that and relaxed again, and kept any form that was over 0.04 eV lower with no O–O or metal–metal bond. A wider search can still find lower ones. A sputtered or ALD film isn't made so, and its structure may differ.", "known_errors": "At 30 sites of ten such defects in three compositions, r²SCAN's search was repeated with up to twice the starts and other random shakes. Of their 55 forms, 51 kept their energy within 0.05 eV. The other four differed by 0.3 to 0.5 eV (20 to 35% of r²SCAN's mean gap), two each way, so a search can miss a lower form. In cells four times as large, relaxed again in r²SCAN at the lower cutoff and with no new search, 55 formation energies moved by 0.13 eV, and 39 levels by 0.12 (root mean squares; both about 9% of that gap). Those of charged added O, of two holes and of two trapped electrons moved by up to 0.5. At the same structures, 16 r²SCAN levels differed in VASP by 0.04 eV, and 47 formation energies by 0.08 (root mean squares; 3 and 6% of that gap). From each method's conduction edge, 27 two-electron levels of added O, and of N, F or Cl in an O's place, lay on average 0.60 eV higher in r²SCAN than in the RPA with G₀W₀'s edge, and 0.42 higher in HSE06 (20 and 14% of G₀W₀'s gap). DD-PBE0's and HISS's differed from the RPA's by 2 and 4% of it (root mean squares).", "lab_check": "No energy or level of this defect in an amorphous film was compared with a measurement, so those and their trends with composition are unchecked. We found no sound measured energy of a peroxide of In, Ga or Zn. In crystals, the enthalpies of making Li₂O₂, SrO₂ and BaO₂ from their metals' oxides and O₂ were compared with measured ones, at 298 K and with r²SCAN's harmonic modes. HSE06's were too high by 0.29 eV for each added O (a root mean square; 49% of their size), which misses our bar of 0.2 eV, DD-PBE0's by 49%, HISS's by 41% and r²SCAN's by 27%. HSE06's changes between metals were off by 17% of the measured changes, within our bar of 50%. HSE06's gap of amorphous InGaZnO₄ is 21% under measured ones, and DD-PBE0's and HISS's are 8 to 9% over.", "cell": {"atoms": "In24 Ga12 Zn36 O90", "side_Å": 12.63, "film's_density_g/cm³": 6.06}, "site": "cell 2, site 135, an O that was chosen beside its cell's widest void", "cell's_gap_eV": {"r²SCAN": 1.14, "HSE06": 2.24, "DD-PBE0": 3.03, "HISS": 3.15, "HSE06, relaxed": 2.3}, "calculated_static_permittivity_in_the_correction": 14.4, "charges": [{"charge": "0", "starting_structures": "37, of which 2 shared their charge with a band, or had another spin on the molecule", "it_is": "a triplet O₂ molecule", "bonds": ["O–O at 1.241 Å"], "its_anions": [{"atom": "O", "its_metals_(and_how_many_O_each_has)": "Zn at 2.28 Å (4 O)", "Bader_charge_e": -0.18, "spin": 0.78}, {"atom": "O", "its_metals_(and_how_many_O_each_has)": "Zn at 2.19 Å (4 O)", "Bader_charge_e": -0.12, "spin": 0.81}], "from_the_chosen_site_Å": 2.1, "film's_change": {"furthest_move": "In by 0.78 Å", "move_over_0.5_Å": "1 In and 1 O", "bonds_broken": "1 In–O", "bonds_made": "1 In–O and 1 Ga–O"}, "atoms_within_3.5_Å_xyz": "O -0.57 -0.11 0.21; O 0.57 0.11 -0.21; Zn 1.49 1.68 1.00; Zn -1.86 1.55 1.10; O -1.26 -1.94 -1.46; O -0.23 2.44 1.26; O 1.82 -0.02 2.29; In -0.82 -0.47 -2.78; In -0.67 -2.85 0.49; O -0.34 1.51 -2.58; O -0.73 -1.66 2.45; Zn 0.18 -0.02 3.29; O 2.32 -0.76 -2.28; O 1.36 -3.03 0.43; O -2.69 1.99 -0.73; O 3.12 1.53 0.00", "its_own_atoms'_wavenumbers_cm⁻¹": [1340, 329, 224, 141, 133, 117], "formation_energy_eV": {"r²SCAN": 0.65, "HSE06": 1.33, "DD-PBE0": 1.33, "HISS": 1.38, "HSE06, relaxed": 1.22}, "to_add_for_a_free_energy_eV": {"against": "0.2 bar of O₂", "100 °C": 0.64}}, {"charge": "−1", "starting_structures": "15", "it_is": "a superoxide ion", "bonds": ["O–O at 1.333 Å"], "its_anions": [{"atom": "O", "its_metals_(and_how_many_O_each_has)": "Zn at 2.16 Å (4 O), In at 2.45 Å (5 O)", "Bader_charge_e": -0.41, "spin": 0.44}, {"atom": "O", "its_metals_(and_how_many_O_each_has)": "Zn at 2.13 Å (4 O), In at 2.29 Å (4 O)", "Bader_charge_e": -0.43, "spin": 0.42}], "from_the_chosen_site_Å": 2.06, "film's_change": {"furthest_move": "O by 0.72 Å", "move_over_0.5_Å": "1 O"}, "its_own_atoms'_wavenumbers_cm⁻¹": [1139, 424, 325, 242, 186, 175], "highest_filled_Kohn–Sham_level,_where_it's_over_the_valence_edge_and_lies_at_the_defect,_from_the_conduction_edge_eV": {"r²SCAN": -0.62, "HSE06, relaxed": -1.72}, "formation_energy_eV": {"r²SCAN": 0.11, "HSE06": 0.43, "DD-PBE0": 0.07, "HISS": -0.07, "HSE06, relaxed": 0.38}, "of_which_the_images'_correction_in_r²SCAN_eV": 0.1, "to_add_for_a_free_energy_eV": {"against": "0.2 bar of O₂", "100 °C": 0.71}}, {"charge": "−2", "starting_structures": "40", "it_is": "a peroxide ion", "bonds": ["O–O at 1.534 Å"], "its_anions": [{"atom": "O", "its_metals_(and_how_many_O_each_has)": "Zn at 2.02 Å (4 O), In at 2.30 Å (4 O), In at 2.33 Å (5 O)", "Bader_charge_e": -0.75}, {"atom": "O", "its_metals_(and_how_many_O_each_has)": "Zn at 2.04 Å (3 O), In at 2.29 Å (5 O), In at 2.33 Å (4 O)", "Bader_charge_e": -0.73}], "from_the_chosen_site_Å": 1.48, "film's_change": {"furthest_move": "O by 1.24 Å", "move_over_0.5_Å": "1 O, 2 In and 1 Zn", "bonds_broken": "2 In–O and 2 Zn–O", "bonds_made": "2 In–O and 1 Ga–O"}, "atoms_within_3.5_Å_xyz": "O -0.76 0.09 0.09; O 0.76 -0.09 -0.09; In -0.11 -2.08 0.65; In -0.33 -0.15 -2.16; Zn 1.70 1.35 0.99; Zn -1.37 1.56 1.34; O -0.84 -2.08 -1.43; O 0.09 1.88 -2.21; O 0.24 2.49 1.57; O -0.28 -1.39 2.82; O -2.30 2.35 -0.34; O -2.18 -2.41 0.92; O 1.81 -2.77 0.86; O 2.21 0.20 2.68; O -2.58 0.39 2.32", "its_own_atoms'_wavenumbers_cm⁻¹": [822, 455, 386, 299, 223, 142], "formation_energy_eV": {"r²SCAN": -0.23, "HSE06": -0.06, "DD-PBE0": -0.77, "HISS": -1.01, "HSE06, relaxed": -0.14}, "of_which_the_images'_correction_in_r²SCAN_eV": 0.34, "to_add_for_a_free_energy_eV": {"against": "0.2 bar of O₂", "100 °C": 0.73}}], "between_the_charges'_forms_in_r²SCAN_Å": {"0 and −1": 0.2, "0 and −2": 0.6, "−1 and −2": 0.6}, "levels_from_the_conduction_edge_eV": {"(0/−2)": {"r²SCAN": -0.44, "HSE06": -0.7, "DD-PBE0": -1.05, "HISS": -1.2, "HSE06, relaxed": -0.68}, "(0/−1)": {"r²SCAN": -0.54, "HSE06": -0.9, "DD-PBE0": -1.26, "HISS": -1.45, "HSE06, relaxed": -0.83}, "(−1/−2)": {"r²SCAN": -0.34, "HSE06": -0.49, "DD-PBE0": -0.83, "HISS": -0.94, "HSE06, relaxed": -0.52}}, "correlation_energy_U,_the_second_electron's_level_less_the_first's_eV": {"r²SCAN": 0.19, "HSE06": 0.41, "DD-PBE0": 0.43, "HISS": 0.51, "HSE06, relaxed": 0.32}, "stablest_of_these_charges_at_the_conduction_edge,_before_any_hop": {"r²SCAN": "−2", "HSE06": "−2", "DD-PBE0": "−2", "HISS": "−2", "HSE06, relaxed": "−2"}, "those_methods_agree_on_it": true, "note_on_the_runs": "A run of rough relaxations has up to four, with the time of all and the steps of the longest.", "run_times": ["rough r²SCAN relaxations of a search, in our DFT code, 11 runs (162 to 164 atoms): 32 to 1,468 s each on 8 vCPUs (AMD EPYC, AMD EPYC 9755, Intel Xeon).", "rough r²SCAN relaxations of a search, in our DFT code, 29 runs (162 to 164 atoms): 87 to 1,017 s each on 4 vCPUs (AMD EPYC, Intel Xeon).", "relaxations with a learned potential, and not DFT, 2 runs (164 atoms): 7 to 8 s each on one shared H100.", "r²SCAN relaxation and single point, in our DFT code (164 atoms): 441 s on 16 vCPUs (Intel Xeon).", "single points in HSE06, DD-PBE0, HISS, with the search for lower states, in our DFT code, 3 runs (164 atoms): 41 to 210 s each on one H100.", "HSE06 relaxation and single point, in our DFT code, 3 runs (164 atoms): 26 to 103 s each on one H100.", "r²SCAN force constants by finite differences, in our DFT code, 4 runs (162 to 164 atoms): 191 to 1,018 s each on 8 vCPUs (AMD EPYC).", "r²SCAN relaxation and single point, in our DFT code, 3 runs (162 to 164 atoms): 167 to 579 s each on 8 vCPUs (AMD EPYC, Intel Xeon).", "the molecule O₂ in each method, in our DFT code (2 atoms): 46 s on one H200.", "single points in HSE06, DD-PBE0, HISS, with the search for lower states, in our DFT code (162 atoms): 574 s on 16 vCPUs (AMD EPYC).", "HSE06 relaxation and single point, in our DFT code (162 atoms): 355 s on 16 vCPUs (AMD EPYC).", "single points in r²SCAN, HSE06, DD-PBE0, HISS, with the search for lower states, in our DFT code (162 atoms): 3,157 s on 32 vCPUs (Intel Xeon).", "single points in HSE06, with the search for lower states, in our DFT code (162 atoms): 38 s on one H100."]}